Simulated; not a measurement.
{"formula": "ZnSb2O6", "space_group": "P-31m", "property": "relaxed structure and formation energy", "method": {"name": "r²SCAN", "program": "dft", "known_error": "On oxides and halides in our tests, it missed measured formation enthalpies by 0.07 eV per atom and volumes by 1% on average. Its competing phases and elements may have used any of our builds. Put on one zero, their energies agreed within 0.13 meV per atom in nine of ten, but about one magnetic run in fifty ended in another state."}, "notes": ["A learned potential took the relaxation's first steps, and DFT finished it. No distortion of lower symmetry was looked for, except any that an order of spins or orbitals brings, so the crystal may be unstable against one.", "The values with spin–orbit coupling rest on a further run, with no atom moved. All the others leave it out.", "The hull is built from a list of measured and predicted phases of these elements, in the same method. Most of those were relaxed by a learned potential and then loosely by DFT, which in a few left the potential's cell as it was.", "The formation energy is relative to hcp Zn, rhombohedral Sb and O₂ molecules.", "The gap of an oxide of Zn, Cd, In or tetravalent Sn in r²SCAN is often half the real one."], "structure": {"cell": {"a": 5.186, "c": 4.493}, "sites": [["Zn", "1a", 0, 0, 0], ["Sb", "2d", "1/3", "2/3", 0.5], ["O", "6k", 0.3514, 0, 0.2632]], "relaxed_in": "r²SCAN", "before_relaxation": {"source": "a calculated one from the Open Quantum Materials Database", "space_group": "P-31m", "cell": {"a": 5.208, "c": 4.48}, "sites": [["Zn", "1a", 0, 0, 0], ["Sb", "2d", "1/3", "2/3", 0.5], ["O", "6k", 0.3509, 0, 0.2596]]}}, "values": {"formation_energy_eV_per_atom": -1.525, "energy_above_hull_meV_per_atom": 79, "cohesive_energy_eV_per_atom": 4.15, "band_gap_eV": 2.3, "gap_is_direct": false, "least_direct_gap_eV": 2.5, "density_g_per_cm3": 6.42, "volume_Å3_per_atom": 11.63, "magnetic_order": "none", "formation_energy_with_spin_orbit_eV_per_atom": -1.516, "band_gap_with_spin_orbit_eV": 2.3, "least_direct_gap_with_spin_orbit_eV": 2.5, "dimensions_of_bonding": 3, "is_polar": false, "nearest_neighbours_Å": {"Sb–O": 1.99, "Zn–O": 2.17}, "neighbours": {"Zn": "6 O at 2.17 Å [ZnO₆ octahedron, angles 87 to 93°]", "Sb": "6 O at 1.99 Å [SbO₆ octahedron, angles 83 to 94°]", "O": "2 Sb at 1.99 Å and 1 Zn at 2.17 Å"}, "shortest_distances_of_other_pairs_Å": {"Sb–Sb": 2.99, "Zn–Sb": 3.74}, "lowest_mixture_of_other_formulas": [{"formula": "Sb2O5", "space_group": "C2/c", "share_of_atoms": 0.667, "formation_energy_eV_per_atom": -1.415}, {"formula": "Zn7Sb2O12", "space_group": "Cmme", "share_of_atoms": 0.333, "formation_energy_eV_per_atom": -1.631}], "energy_above_that_mixture_meV_per_atom": -38}, "measured": ["Measured on Zn(SbO3)2 (P42/mnm): band gap 3.35 eV (powder, UV-vis diffuse reflectance).", "Measured on Zn(SbO3)2 (P42/mnm): band gap 3.31 eV (single crystal, 295 K, UV-vis absorption edge).", "Measured on ZnSb2O6 (tri-rutile, P42/mnm): band gap 3.38 eV (single crystal, optical absorption).", "Measured on ZnSb2O6 (ordonezite, P42/mnm): density 6.64 g/cm³.", "Measured on ZnSb2O6 (ordoñezite, P42/mnm): density 6.635 g/cm³.", "Measured on ZnSb2O6 (P42/mnm): volume 11.19 Å³/atom (diffraction)."], "notes_on_the_results": {"notes": ["Through its 6 O, Zn shares corners with 12 Sb. Through its 6 O, Sb shares edges with 3 Sb, and corners with 6 Zn.", "The crystal lies 79 meV per atom above another structure of this formula, a measured one (COD 9004697) in space group P4_2/mnm. That structure has a formation energy of −1.604 eV per atom and 11.3 Å³ per atom, and is listed with 18 atoms in its primitive cell. On its own mesh of k-points, that structure's gap is 1.7 eV in r²SCAN.", "The relaxed crystal is itself among the listed phases, one built by analogy with a form of CdSb₂O₆.", "No moments survive from a start with parallel spins.", "The band gap is indirect, from a point near k = (0.35, 0.31, 0.32) to Γ. The least direct gap lies at Γ. Here k is in the reciprocal axes of the conventional cell."]}, "run_times": {"relaxation_and_ground_state": ["The learned potential PET-MAD, first guess at the structure, which DFT may not use (9 atoms): 12 s on 4 vCPUs (Intel Xeon).", "r²SCAN single point, 3 runs (9 atoms): from 5 s (80 k-points) to 9 s (96 k-points, spin-polarised) on 4 vCPUs (AMD EPYC), summing to 22 s.", "r²SCAN relaxation (9 atoms, 96 k-points, 7 steps): 11 s on 4 vCPUs (AMD EPYC).", "r²SCAN single point with band energies, 2 runs (9 atoms, 96 k-points): 6 s (bands at 15 k-points) and 10 s (bands at 82 k-points) on 4 vCPUs (AMD EPYC).", "r²SCAN+SOC single point with band energies (9 atoms, 80 k-points, bands at 10 k-points): 11 s on 4 vCPUs (AMD EPYC).", "Together these used 4.8 vCPU-minutes."]}}